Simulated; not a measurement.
{"formula": "Fe4ZnGa11", "space_group": "P2/m", "property": "Bader charges", "method": {"name": "r²SCAN, with Bader's analysis of the density", "program": "our DFT code", "known_error": "In our tests on over 100 crystals, our DFT code's and VASP's mean charges of an element differed by 0.01 e in the median, and by about 0.3 e at most, in perchlorates, where our DFT code's match a calculation with all the electrons."}, "notes": ["Sites are numbered by element in the order of the structure's list, and are given only where an element's atoms differ by 0.05 e or more.", "A Bader charge is not an oxidation state: in a salt it's usually smaller, and in an alloy it also counts how the atoms share the space.", "Our own script averages the atoms' charges, and gives any maximum of the density on a bond between two like atoms of a non-metal or metalloid to those atoms.", "The remaining notes are on the crystal's structure and ground state.", "r²SCAN puts the magnetic metals Cr, Fe and Co too low in energy beside many of their compounds, so one that has been made can seem unstable, most of all where that element is among its competing phases.", "r²SCAN can choose the wrong magnetic order, or give one to a crystal that really has none."], "caution": "The crystal's structure or ground state is in some doubt; see the notes after the results.", "values": {"mean_charges_e": {"Fe": -0.42, "Zn": 0.11, "Ga": 0.14}, "charges_of_unlike_sites_e": {"Fe1": -0.4, "Fe2": -0.45}, "mean_basin_volumes_Å3": {"Fe": 13.1, "Zn": 15.1, "Ga": 16.6}}, "structure": {"cell": {"a": 6.184, "b": 6.482, "c": 6.251, "beta": 91.29}, "sites": [["Fe", "2m", 0.1523, 0, 0.6431], ["Fe", "2n", 0.3453, 0.5, 0.1558], ["Zn", "1a", 0, 0, 0], ["Ga", "1b", 0, 0.5, 0], ["Ga", "1g", 0.5, 0, 0.5], ["Ga", "1h", 0.5, 0.5, 0.5], ["Ga", "4o", 0.1517, 0.2411, 0.337], ["Ga", "4o", 0.3399, 0.2626, 0.8433]], "relaxed_in": "r²SCAN", "starting_structure": "a guess, made by putting other elements into another crystal's structure, and relaxing or resizing it with learned potentials"}, "ground_state": {"method": "r²SCAN", "program": "our DFT code", "energy_above_hull_meV_per_atom": 22, "magnetic_order": "antiferromagnetic", "kind_of_order_is_decided_in_this_method": false}, "notes_on_the_results": {"notes": ["The remaining notes are on the crystal's structure and ground state.", "The magnetic order is undecided, since the lowest states are too close to rank with confidence.", "Calculated moments can open a gap as narrow as this crystal's in one that is really a metal, as r²SCAN's do in TaSe₂, though a real gap may also be wider."]}, "run_times": {"this_property": ["Our DFT code, r²SCAN single point with Bader charges (32 atoms, 180 k-points, spin-polarised): 5.1 min on 16 vCPUs (Intel Xeon)."]}}